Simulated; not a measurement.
{"material": "HfO2, stress-free", "series": ["Fluorite oxides, in a cell of 32 formula units, stress-free: the host changes"], "method": "Plane-wave PAW DFT in our DFT code, with static nuclei, in a neutral periodic cell of 32 formula units, Hf32O64. Structures were searched with the learned potential PET-MAD, which also proposed the steps, and relaxed on r²SCAN+rVV10's forces at the k-point (¼, ¼, ¼). Values in r²SCAN, PBEsol and LDA are each relaxed again in that functional, on its own lattice, and HSE06's are single points on the r²SCAN+rVV10 structures. Energies, gaps and charges are taken on four k-points that include Γ, after a search for lower electronic states, which also tries spin in the main method, and in the others if the gap is narrow. A gap is between the last filled and the first empty level there, a defect's included. The smooth cutoff is centred at 570 eV, or 510 eV in HSE06. The cell's edges are free and its angles held, but for the monoclinic phase's own. The polar phase's long axis is a, its polar and spacer layers alternate along b, and its polar axis is c. Space groups are those of the pure oxides. Each phase was tested for a plateau by relaxing its atoms further, towards 0.001 eV/Å, and then its cell if they moved, and any fall of over 0.5 meV per formula unit was kept. The RPA (with screening to 400 eV) and G₀W₀ are single points on r²SCAN's orbitals, with the r²SCAN+rVV10 structures folded back to their small cells (4×4×4 k-points for 12 atoms). Coordinations are Hoppe's effective ones, with their weighted bond lengths. Two cells' levels are lined up by the mean electrostatic potential at their O atoms. There is no vibrational, surface or interface energy.", "known_errors": ["The checks against measurements give mean differences, for r²SCAN+rVV10 unless another method is named. Our marks were set beforehand. A value's is in brackets, and changes between compositions or stresses have to be within 50% of their size, with 80% going the right way.", "The polar phase's lattice constants, against measured ones of HfO2 with Ce, Y or Zr and of ZrO2: 0.6% off on 16 values (mark 1%). This met our marks.", "The HSE06 gap, against a film of Hf0.5Zr0.5O2: 6% too high on 1 value (mark 10%). This met our marks.", "The tetragonal phase's energy over the monoclinic's at 0 K, against the heats of that change in hot HfO2 and ZrO2: 28% too high on 2 values (mark 30%); the change is 98% off. This missed our marks.", "Whether the dopants with which one lab found a high remanent polarisation (Y, La, Sr, Ba, Nd, Sm and Er) favour polar over monoclinic HfO2, at 6.25%, more than those with a low one (Al, Ga, In, Mg, Co and Ni): 42 of 42 pairs go the right way. This met our marks. The order within either group wasn't tested.", "Which way HfO2's phases move with more Y, Sr, Ba, Mg or Ce, against experiment: 5 of 6 go the right way. This met our marks. The wrong one is Mg's.", "Other dopants weren't checked, nor the effects of vacancies or strain.", "VASP's r²SCAN+rVV10 differs by 6% on 23 energies (of 36 meV per formula unit on average).", "In undoped crystals, on 33 energies (of 47 meV per formula unit on average), the differences from the RPA are 6% for r²SCAN+rVV10, 33% for r²SCAN, 13% for PBEsol, 35% for LDA and 50% for HSE06.", "A doped cell's stress-free phases are searched twice, the second time harder. So a lower form may remain.", "Another quasi-random arrangement of the dopants changed 84 energies between phases by 24% on average, and 28 meV per formula unit at most."], "energy_over_the_polar_phase_meV_per_formula_unit": {"monoclinic (P2₁/c)": {"r²SCAN+rVV10": -44.2, "r²SCAN": -61.7, "PBEsol": -60.8, "LDA": -49.6, "HSE06": -69.3, "RPA@r²SCAN": -45.1, "methods_agree_on_the_sign": "yes"}, "antipolar orthorhombic (Pbca)": {"r²SCAN+rVV10": -19.8, "r²SCAN": -16.0, "PBEsol": -16.7, "LDA": -18.6, "HSE06": -13.4, "methods_agree_on_the_sign": "yes"}, "tetragonal (P4₂/nmc)": {"r²SCAN+rVV10": 81.3, "r²SCAN": 82.7, "PBEsol": 75.3, "LDA": 68.3, "HSE06": 77.2, "RPA@r²SCAN": 74.4, "methods_agree_on_the_sign": "yes"}, "non-polar orthorhombic (Pbcn)": {"r²SCAN+rVV10": 65.9, "r²SCAN": 20.4, "PBEsol": 62.6, "LDA": 123.0, "HSE06": -4.1, "RPA@r²SCAN": 63.9, "methods_agree_on_the_sign": "no"}}, "lowest_of_these": {"r²SCAN+rVV10": "monoclinic", "r²SCAN": "monoclinic", "PBEsol": "monoclinic", "LDA": "monoclinic", "HSE06": "monoclinic"}, "phases": {"polar orthorhombic (Pca2₁)": {"search": "PET-MAD relaxed 1 start, of which 1 kept this phase, and r²SCAN+rVV10 refined 1.", "r²SCAN+rVV10": {"a_b_c_A": [5.231, 5.019, 5.043], "volume_per_cation_site_A3": 33.1, "by_element": {"Hf": {"coordination": 6.8, "bond_A": 2.132, "bader_charge_e": 2.73}, "O": {"coordination": 3.4, "bond_A": 2.131, "bader_charge_e": -1.37}}, "mean_anion_shifts_from_fluorite_A": {"tetragonal_along_a": 0.351, "polar_along_c": 0.286, "antipolar_along_c": 0.285}}, "r²SCAN": {"a_b_c_A": [5.247, 5.03, 5.059]}, "PBEsol": {"a_b_c_A": [5.228, 5.018, 5.042]}, "LDA": {"a_b_c_A": [5.182, 4.977, 4.997]}, "gap_eV": {"r²SCAN+rVV10": 4.98, "r²SCAN": 4.98, "PBEsol": 4.38, "LDA": 4.37, "HSE06": 6.14, "G₀W₀@r²SCAN": 6.47}}, "monoclinic (P2₁/c)": {"search": "PET-MAD relaxed 1 start, of which 1 kept this phase, and r²SCAN+rVV10 refined 1.", "r²SCAN+rVV10": {"a_b_c_A": [5.261, 5.09, 5.184], "angles_deg": [90.0, 90.0, 99.3], "volume_per_cation_site_A3": 34.25, "by_element": {"Hf": {"coordination": 6.7, "bond_A": 2.126, "bader_charge_e": 2.72}, "O": {"coordination": 3.5, "bond_A": 2.127, "bader_charge_e": -1.36}}}, "r²SCAN": {"a_b_c_A": [5.295, 5.113, 5.182], "angles_deg": [90.0, 90.0, 99.5]}, "PBEsol": {"a_b_c_A": [5.272, 5.098, 5.175], "angles_deg": [90.0, 90.0, 99.6]}, "LDA": {"a_b_c_A": [5.215, 5.048, 5.142], "angles_deg": [90.0, 90.0, 99.6]}, "gap_eV": {"r²SCAN+rVV10": 4.59, "r²SCAN": 4.59, "PBEsol": 3.97, "LDA": 3.94, "HSE06": 5.71}, "last_filled_and_first_empty_levels'_shifts_from_the_polar_phase_eV": {"HSE06": [0.05, -0.39]}}, "antipolar orthorhombic (Pbca)": {"search": "PET-MAD relaxed 1 start, of which 1 kept this phase, and r²SCAN+rVV10 refined 1.", "r²SCAN+rVV10": {"a_b_c_A": [5.219, 4.991, 5.048], "volume_per_cation_site_A3": 32.87, "by_element": {"Hf": {"coordination": 6.9, "bond_A": 2.134, "bader_charge_e": 2.73}, "O": {"coordination": 3.5, "bond_A": 2.132, "bader_charge_e": -1.37}}}, "r²SCAN": {"a_b_c_A": [5.229, 5.006, 5.062]}, "PBEsol": {"a_b_c_A": [5.218, 4.991, 5.046]}, "LDA": {"a_b_c_A": [5.177, 4.949, 5.001]}, "gap_eV": {"r²SCAN+rVV10": 4.9, "r²SCAN": 4.88, "PBEsol": 4.29, "LDA": 4.29, "HSE06": 6.07}, "last_filled_and_first_empty_levels'_shifts_from_the_polar_phase_eV": {"HSE06": [-0.12, -0.2]}}, "tetragonal (P4₂/nmc)": {"search": "PET-MAD relaxed 1 start, of which 1 kept this phase, and r²SCAN+rVV10 refined 1.", "r²SCAN+rVV10": {"a_b_c_A": [5.177, 5.046, 5.046], "volume_per_cation_site_A3": 32.95, "by_element": {"Hf": {"coordination": 6.6, "bond_A": 2.139, "bader_charge_e": 2.74}, "O": {"coordination": 3.3, "bond_A": 2.139, "bader_charge_e": -1.37}}}, "r²SCAN": {"a_b_c_A": [5.201, 5.058, 5.058]}, "PBEsol": {"a_b_c_A": [5.168, 5.045, 5.045]}, "LDA": {"a_b_c_A": [5.102, 5.003, 5.003]}, "gap_eV": {"r²SCAN+rVV10": 5.21, "r²SCAN": 5.25, "PBEsol": 4.57, "LDA": 4.47, "HSE06": 6.36}, "last_filled_and_first_empty_levels'_shifts_from_the_polar_phase_eV": {"HSE06": [-0.17, 0.04]}}, "non-polar orthorhombic (Pbcn)": {"search": "PET-MAD relaxed 1 start, of which 1 kept this phase, and r²SCAN+rVV10 refined 1.", "r²SCAN+rVV10": {"a_b_c_A": [5.713, 4.901, 5.204], "volume_per_cation_site_A3": 36.43, "by_element": {"Hf": {"coordination": 5.9, "bond_A": 2.081, "bader_charge_e": 2.74}, "O": {"coordination": 2.9, "bond_A": 2.081, "bader_charge_e": -1.37}}}, "r²SCAN": {"a_b_c_A": [5.74, 4.905, 5.222]}, "PBEsol": {"a_b_c_A": [5.715, 4.905, 5.2]}, "LDA": {"a_b_c_A": [5.647, 4.881, 5.148]}, "gap_eV": {"r²SCAN+rVV10": 5.39, "r²SCAN": 5.34, "PBEsol": 4.76, "LDA": 4.83, "HSE06": 6.54}, "last_filled_and_first_empty_levels'_shifts_from_the_polar_phase_eV": {"HSE06": [-0.39, 0.0]}}}, "r²SCAN+rVV10_structure_of_the_polar_phase": {"cell_A": [[10.462, 0.0, 0.0], [0.0, 10.037, 0.0], [0.0, 0.0, 10.087]], "fractional_positions": {"Hf": "0.0163 0.0088 0.0000; 0.0163 0.0088 0.5000; 0.9837 0.2412 0.2500; 0.9837 0.2412 0.7500; 0.0163 0.5088 0.0000; 0.0163 0.5088 0.5000; 0.9837 0.7412 0.2500; 0.9837 0.7412 0.7500; 0.2337 0.0088 0.2500; 0.2337 0.0088 0.7500; 0.2663 0.2412 0.0000; 0.2663 0.2412 0.5000; 0.2337 0.5088 0.2500; 0.2337 0.5088 0.7500; 0.2663 0.7412 0.0000; 0.2663 0.7412 0.5000; 0.5163 0.0088 0.0000; 0.5163 0.0088 0.5000; 0.4837 0.2412 0.2500; 0.4837 0.2412 0.7500; 0.5163 0.5088 0.0000; 0.5163 0.5088 0.5000; 0.4837 0.7412 0.2500; 0.4837 0.7412 0.7500; 0.7337 0.0088 0.2500; 0.7337 0.0088 0.7500; 0.7663 0.2412 0.0000; 0.7663 0.2412 0.5000; 0.7337 0.5088 0.2500; 0.7337 0.5088 0.7500; 0.7663 0.7412 0.0000; 0.7663 0.7412 0.5000", "O": "0.1328 0.1452 0.1251; 0.1172 0.1452 0.3751; 0.1328 0.1452 0.6251; 0.1172 0.1452 0.8751; 0.0657 0.4111 0.1816; 0.1842 0.4110 0.4317; 0.0657 0.4111 0.6816; 0.1842 0.4110 0.9317; 0.1328 0.6452 0.1251; 0.1172 0.6452 0.3751; 0.1328 0.6452 0.6251; 0.1172 0.6452 0.8751; 0.0657 0.9111 0.1816; 0.1842 0.9110 0.4317; 0.0657 0.9111 0.6816; 0.1842 0.9110 0.9317; 0.3828 0.1048 0.1251; 0.3672 0.1048 0.3751; 0.3828 0.1048 0.6251; 0.3672 0.1048 0.8751; 0.3157 0.3389 0.1817; 0.4343 0.3389 0.4316; 0.3157 0.3389 0.6817; 0.4343 0.3389 0.9316; 0.3828 0.6048 0.1251; 0.3672 0.6048 0.3751; 0.3828 0.6048 0.6251; 0.3672 0.6048 0.8751; 0.3157 0.8389 0.1817; 0.4343 0.8389 0.4316; 0.3157 0.8389 0.6817; 0.4343 0.8389 0.9316; 0.6328 0.1452 0.1251; 0.6172 0.1452 0.3751; 0.6328 0.1452 0.6251; 0.6172 0.1452 0.8751; 0.5657 0.4111 0.1816; 0.6842 0.4111 0.4317; 0.5657 0.4111 0.6816; 0.6842 0.4110 0.9317; 0.6328 0.6452 0.1251; 0.6172 0.6452 0.3751; 0.6328 0.6452 0.6251; 0.6172 0.6452 0.8751; 0.5657 0.9111 0.1816; 0.6842 0.9110 0.4317; 0.5657 0.9111 0.6816; 0.6842 0.9110 0.9317; 0.8828 0.1048 0.1251; 0.8672 0.1048 0.3751; 0.8828 0.1048 0.6251; 0.8672 0.1048 0.8751; 0.8157 0.3389 0.1817; 0.9343 0.3389 0.4316; 0.8157 0.3389 0.6817; 0.9343 0.3389 0.9316; 0.8828 0.6048 0.1251; 0.8672 0.6048 0.3751; 0.8828 0.6048 0.6251; 0.8672 0.6048 0.8751; 0.8157 0.8389 0.1817; 0.9343 0.8389 0.4316; 0.8157 0.8389 0.6817; 0.9343 0.8389 0.9316"}}, "run_times": ["one phase's search with PET-MAD, and its r²SCAN+rVV10 relaxations in our DFT code, 5 runs (96 atoms): 79 to 106 s each on 4 vCPUs (AMD EPYC).", "tighter r²SCAN+rVV10 relaxations of the phases in our DFT code, 5 runs (96 atoms): 50 to 88 s each on 8 vCPUs (AMD EPYC, Intel Xeon).", "r²SCAN+rVV10 single points in our DFT code, with a search for lower electronic states and Bader charges (96 atoms): 1,349 s on 8 vCPUs (AMD EPYC).", "the phases, bands and saddle relaxed again in r²SCAN, in our DFT code, with steps from PET-MAD (96 atoms): 2,285 s on 4 vCPUs (AMD EPYC).", "tighter r²SCAN relaxations of the phases in our DFT code (96 atoms): 406 s on 8 vCPUs (AMD EPYC).", "r²SCAN single points in our DFT code, with a search for lower electronic states (96 atoms): 606 s on 8 vCPUs (AMD EPYC).", "the phases, bands and saddle relaxed again in PBEsol, in our DFT code, with steps from PET-MAD (96 atoms): 1,782 s on 4 vCPUs (AMD EPYC).", "tighter PBEsol relaxations of the phases in our DFT code (96 atoms): 150 s on 8 vCPUs (AMD EPYC).", "PBEsol single points in our DFT code, with a search for lower electronic states (96 atoms): 137 s on 8 vCPUs (AMD EPYC).", "the phases, bands and saddle relaxed again in LDA, in our DFT code, with steps from PET-MAD (96 atoms): 1,761 s on 4 vCPUs (AMD EPYC).", "tighter LDA relaxations of the phases in our DFT code (96 atoms): 273 s on 8 vCPUs (AMD EPYC).", "LDA single points in our DFT code, with a search for lower electronic states (96 atoms): 159 s on 8 vCPUs (AMD EPYC).", "HSE06 single points in our DFT code, with a search for lower electronic states (96 atoms): 80 s on one H200.", "single point with r²SCAN, then the RPA, in our DFT code, 7 runs (12 atoms): 16 to 25 s each on one H200.", "single point with r²SCAN, then GW, in our DFT code (12 atoms): 22 s on one H200.", "r²SCAN+rVV10 single points in our DFT code, with a search for lower electronic states (96 atoms): 203 s on 16 vCPUs (Intel Xeon).", "HSE06 single points in our DFT code, with a search for lower electronic states (96 atoms): 76 s on one H100."]}